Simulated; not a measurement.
{"formula": "CrN", "space_group": "P6_3/mmc", "property": "dielectric response", "method": {"name": "r²SCAN finite displacements for the vibrations and the Born charges, by forces and Berry phases, and PBEsol+U (U = 2.8 eV on Cr) perturbation theory for the electronic permittivity, at 0 K, in its magnetic order and averaged over that order's domains", "program": "dft", "known_error": "In our tests on magnetic insulators, nearly all with a U, PBEsol's electronic permittivity on its own structures was typically 17% above the measured one (17 crystals, whose mean errors ran from 5 to 40%), and in CrN, where it stood in as it does here, both permittivities were about 35% above those of one measured film."}, "notes": ["The indices and the reflectance, at normal incidence, hold well below the gap and above the vibrations, and the polarisability is by Clausius and Mossotti's relation. A single permittivity is a mean over directions, and the single index and the reflectance follow from the mean electronic permittivity. The principal indices are listed lowest first, and the birefringence is their spread.", "Tensors have x along a and y in the plane of a and b, and a Born tensor is that of the atom at its site's listed position, with a row for each direction of the field.", "The listed frequencies are harmonic, at Γ and transverse, with each degenerate set given once. Stability away from Γ wasn't calculated.", "The remaining notes are on the crystal's structure and ground state.", "r²SCAN can choose the wrong magnetic order, or give one to a crystal that really has none."], "caution": "Some of these results are doubtful; see the notes after them.", "structure": {"cell": {"a": 2.863, "c": 4.983}, "sites": [["Cr", "2a", 0, 0, 0], ["N", "2c", "1/3", "2/3", 0.25]], "relaxed_in": "r²SCAN", "starting_structure": "a calculated one from the Open Quantum Materials Database"}, "values": {"static_permittivity": 30.4, "electronic_permittivity": 16.3, "ionic_permittivity": 14.2, "refractive_index": 4.03, "principal_refractive_indices": [3.684, 3.684, 4.651], "birefringence": 0.967, "reflectance_below_the_gap": 0.363, "electronic_polarisability_Å3_per_formula_unit": 3.53, "static_permittivity_tensor": [[18.0, 0, 0], [0, 18.0, 0], [0, 0, 55.2]], "electronic_permittivity_tensor": [[13.6, 0, 0], [0, 13.6, 0], [0, 0, 21.6]], "born_charges_e": [{"site": "Cr", "mean": 3.04, "tensor": [[2.39, 0, 0], [0, 2.39, 0], [0, 0, 4.34]]}, {"site": "N", "mean": -3.04, "tensor": [[-2.39, 0, 0], [0, -2.39, 0], [0, 0, -4.34]]}], "infrared_active_frequencies_cm-1": [376, 567], "permittivity_that_each_adds": [11.2, 2.98], "other_optical_frequencies_cm-1": [229, 437, 551, 661], "highest_polar_longitudinal_frequency_cm-1": 653}, "measured": ["Measured on CrN (Fm-3m): electronic permittivity 15 (film, 300 K, far-infrared ellipsometry).", "Measured on CrN (Fm-3m): highest zone-centre phonon 403 cm⁻¹ (film, 300 K, far-infrared ellipsometry).", "Measured on CrN (Fm-3m): refractive index 1.6 (film, at 248 nm).", "Measured on CrN (Fm-3m): refractive index 2.466 (film, at 564 nm).", "Measured on CrN (Fm-3m): static permittivity 53."], "ground_state": {"method": "r²SCAN", "program": "dft", "energy_above_hull_meV_per_atom": 22, "magnetic_order": "antiferromagnetic"}, "notes_on_the_results": {"notes": ["Perturbation theory here doesn't take r²SCAN with spin, so the electronic permittivity is PBEsol+U's, on the same structure. HSE06 gave no electronic permittivity. The response to a field didn't converge with the k-points of our usual mesh, and no finer one was run. So PBEsol stood in for HSE06, with a U of 2.8 eV on Cr. In our tests PBEsol+U's value was 8 to 34% above HSE06's in seven magnets, and 81% in one with a narrow gap, so it doesn't compare well with another crystal's in HSE06.", "Of the 14.2 that the ions add to the mean permittivity, 11.2 comes from the vibration at 376 cm⁻¹ (kinetic energy 79% N and 21% Cr) and 2.98 from that at 567 cm⁻¹ (79% N and 21% Cr). The polar vibrations' mean frequency, weighted by what each adds and taken over inverse squares, is 400 cm⁻¹.", "The lowest optical vibration's kinetic energy is 100% Cr, and the highest one's 100% N.", "With so narrow a gap the electronic permittivity can be far off.", "Whether it has a gap depends on its magnetic state, since it is a metal in at least one other that was tried.", "The structure's symmetry forbids piezoelectricity.", "For comparison, the crystal was relaxed again and calculated wholly in PBEsol, with a U of 2.8 eV on Cr. Its volume there is 0.4% larger. That gives a mean electronic permittivity of 16.33 and a static one of 29.7, with the lowest vibration at 230 cm⁻¹. That relaxation, and any run in PBEsol with phonons or Berry phases, count in this record's times, but not in its values.", "A separate calculation in HSE06, on the structure that is given, and free to go on to a finer k-mesh, gave a mean electronic permittivity of 11.22. HSE06 was usually the nearer to measurement in our tests on magnets, so this record's electronic permittivity and indices may be too high by more than its known error says. But with so narrow a gap HSE06's can be far off too.", "The remaining notes are on the crystal's structure and ground state.", "The crystal lies 22 meV per atom above another structure of this formula, a measured one (COD 9016422) in space group Fm-3m.", "A non-collinear magnetic order, of which none was calculated, is likely to be lower.", "In its magnetic order, a distortion strains the crystal by up to 0.7% and shifts atoms by up to 0.06 Å, which is averaged out in the structure that is given.", "Without a U, the gap in r²SCAN of a compound with moments on an open d shell can be several times too narrow."]}, "run_times": {"this_property": ["r²SCAN finite-difference Γ-point phonons with their ground state (16 atoms, 150 k-points, spin-polarised): 4.2 min on 16 vCPUs (AMD EPYC).", "r²SCAN single point with Berry-phase polarisation, 8 runs (16 atoms, 448 k-points, spin-polarised): 68 s to 3.8 min each on 16 vCPUs (AMD EPYC), summing to 24 min.", "HSE06 single point (16 atoms, 54 k-points, spin-polarised): 22 s on 16 vCPUs (AMD EPYC).", "HSE06 DFPT permittivity and Born charges with their ground state (16 atoms, 54 k-points, spin-polarised): 23 min on 32 vCPUs (AMD EPYC).", "PBEsol+U single point, 3 runs (16 atoms, spin-polarised): from 7 s (72 k-points) to 13 s (256 k-points) on 4 vCPUs (AMD EPYC), summing to 32 s.", "PBEsol+U single point with band energies, 4 runs (16 atoms, 256 k-points, spin-polarised): from 9 s (bands at 57 k-points) to 16 s (bands at 96 k-points) on 16 vCPUs (AMD EPYC), summing to 43 s.", "PBEsol+U single point with band energies, 4 runs (16 atoms, 256 k-points, spin-polarised): from 13 s (bands at 10 k-points) to 18 s (bands at 20 k-points) on 4 vCPUs (AMD EPYC), summing to 62 s.", "PBEsol+U DFPT permittivity and Born charges with their ground state, 2 runs (16 atoms, spin-polarised): 1.8 min (54 k-points) and 5.4 min (150 k-points, 1,440-point k-mesh for the field's response in a reduced basis) on 16 vCPUs (AMD EPYC).", "PBEsol+U relaxation (16 atoms, 72 k-points, spin-polarised, 8 steps): 17 s on 4 vCPUs (AMD EPYC).", "PBEsol+U DFPT Γ-point phonons, permittivity and Born charges with their ground state (16 atoms, 150 k-points, 1,440-point k-mesh for the field's response in a reduced basis, spin-polarised): 17 min on 16 vCPUs (AMD EPYC).", "Together these used 26 vCPU-hours."]}}